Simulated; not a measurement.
{"formula": "Cs2KHgBr5", "space_group": "Cmc2_1", "property": "electric field gradients and quadrupole couplings", "method": {"name": "r²SCAN+rVV10", "program": "dft", "known_error": "These runs use's own PAW data, which differ from the ground state's."}, "notes": ["The gradients are for atoms at rest. Vzz is the tensor's principal value of largest size. A coupling is the size of eQVzz/h, for the isotope's tabulated quadrupole moment Q (Stone, IAEA, INDC(NDS)-0833, 2021). A site's number counts its element's sites in the structure's order.", "Spin–orbit coupling is left out, which can move the gradients at and beside Hg. In our tests it moved some heavy elements' by next to nothing, and Bi's in Bi₂Se₃ by over half.", "We haven't compared a gradient at Hg with measurement, so the known error doesn't cover it.", "The remaining notes are on the crystal's structure and ground state.", "The gap of a halide in r²SCAN+rVV10 is typically 25 to 35% too narrow, by our tests."], "caution": "Some of these results are doubtful; see the notes after them.", "structure": {"cell": {"a": 4.756, "b": 19.535, "c": 14.499}, "sites": [["Cs", "4a", 0, 0.1074, 0], ["Cs", "4a", 0, 0.1527, 0.3766], ["K", "4a", 0, 0.21, 0.6772], ["Hg", "4a", 0, 0.4791, 0.2567], ["Br", "4a", 0, 0.041, 0.6639], ["Br", "4a", 0, 0.2835, 0.0332], ["Br", "4a", 0, 0.3391, 0.3175], ["Br", "4a", 0, 0.3813, 0.6908], ["Br", "4a", 0, 0.4792, 0.9299]], "relaxed_in": "r²SCAN+rVV10", "starting_structure": "a calculated one from the Alexandria database"}, "values": {"sites": {"Cs1": {"Vzz_1e21_V_per_m2": -3.68, "asymmetry": 0.32, "isotope": "133Cs", "quadrupole_coupling_size_MHz": 0.305, "highest_NQR_line_MHz": 0.065}, "Cs2": {"Vzz_1e21_V_per_m2": 4.55, "asymmetry": 0.04, "isotope": "133Cs", "quadrupole_coupling_size_MHz": 0.378, "highest_NQR_line_MHz": 0.081}, "K": {"Vzz_1e21_V_per_m2": 1.46, "asymmetry": 0.52, "isotope": "39K", "quadrupole_coupling_size_MHz": 2.12, "highest_NQR_line_MHz": 1.11}, "Hg": {"Vzz_1e21_V_per_m2": -6.36, "asymmetry": 0.66, "Vzz_axis": "towards a neighbouring Br", "isotope": "201Hg", "quadrupole_coupling_size_MHz": 59.5, "highest_NQR_line_MHz": 31.8}, "Br1": {"Vzz_1e21_V_per_m2": 27.7, "asymmetry": 0.84, "isotope": "79Br", "quadrupole_coupling_size_MHz": 207, "highest_NQR_line_MHz": 115}, "Br2": {"Vzz_1e21_V_per_m2": -1.86, "asymmetry": 0.25, "isotope": "79Br", "quadrupole_coupling_size_MHz": 13.9, "highest_NQR_line_MHz": 7.01}, "Br3": {"Vzz_1e21_V_per_m2": 18.4, "asymmetry": 0.09, "isotope": "79Br", "quadrupole_coupling_size_MHz": 137, "highest_NQR_line_MHz": 68.6}, "Br4": {"Vzz_1e21_V_per_m2": 18.5, "asymmetry": 0.12, "isotope": "79Br", "quadrupole_coupling_size_MHz": 138, "highest_NQR_line_MHz": 69.1}, "Br5": {"Vzz_1e21_V_per_m2": 31.7, "asymmetry": 0.11, "isotope": "79Br", "quadrupole_coupling_size_MHz": 236, "highest_NQR_line_MHz": 118}}}, "ground_state": {"method": "r²SCAN+rVV10", "program": "dft", "energy_above_hull_meV_per_atom": 31, "magnetic_order": "none"}, "notes_on_the_results": {"notes": ["Where the asymmetry is near 1, Vzz's sign and axis say little.", "The remaining notes are on the crystal's structure and ground state.", "The crystal's relaxation moved far from the starting structure."]}, "run_times": {"this_property": ["r²SCAN+rVV10 single point with electric field gradients (18 atoms, 81 k-points): 68 s on 4 vCPUs (Intel Xeon)."]}}